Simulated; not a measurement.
{"formula": "GdMoO4", "space_group": "I4_1/amd", "property": "altermagnetism and spin splitting", "method": {"name": "r²SCAN+U (U = 2.7 eV on Mo)", "program": "dft", "known_error": "Its classing of a given order agreed with a second analysis for all 137 antiferromagnets in our tests, so it is as sure as the calculated order and structure."}, "notes": ["These values belong to the calculated collinear order, which may well not be the real one, and another order would have others.", "The remaining notes are on the crystal's structure and ground state.", "The gap in r²SCAN+U may be too narrow, but a U on Mo or W can also open a gap in a crystal that is really a metal.", "r²SCAN+U can choose the wrong magnetic order, or give one to a crystal that really has none."], "values": {"is_altermagnet": false, "largest_spin_moment_within_a_sphere_μB": 6.87}, "structure": {"origin_choice": 2, "cell": {"a": 7.276, "c": 6.691}, "sites": [["Gd", "4a", 0, 0.75, 0.125], ["Mo", "4b", 0, 0.25, 0.375], ["O", "16h", 0, 0.0654, 0.189]], "relaxed_in": "r²SCAN+U (U = 2.7 eV on Mo)", "starting_structure": "a guess, made by putting other elements into another crystal's structure, and relaxing or resizing it with learned potentials"}, "ground_state": {"method": "r²SCAN+U", "program": "dft", "energy_above_hull_meV_per_atom": 116, "magnetic_order": "antiferromagnetic"}, "notes_on_the_results": {"notes": ["In the calculated order, Mo spins are opposed in half of the Mo–Mo pairs at 4.00 Å. In the calculated order, Gd spins are opposed in half of the Gd–Gd pairs at 4.00 Å. The real crystal's pattern can be another.", "It isn't an altermagnet, since a translation takes one spin's atoms to the other's, which makes the two spins' bands the same at every k-point. None of the orders that were searched is one."]}}